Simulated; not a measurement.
{"formula": "Ca5Si3F", "space_group": "I4/mcm", "property": "magnetic ground state among collinear orders", "method": {"name": "r²SCAN", "program": "dft", "known_error": "On metals with no moment on V to Ni or in an f shell in our tests, it told rightly whether a magnet has a net moment or is an antiferromagnet in 4 of 7, gave moments to 7 of 18 that have no magnetic order, and made weak magnets' moments several times too large. Its competing phases and elements may have used one too. Put on one zero, their energies agreed within 0.13 meV per atom in nine of ten, but about one magnetic run in fifty ended in another state."}, "notes": ["The moments are spins alone, and a site's is that within a sphere whose radius is about 0.4 of its atom's shortest bond.", "A label such as Ca1 counts that element's sites, in the structure's order."], "caution": "Some of these results are doubtful; see the notes after them.", "values": {"magnetic_order": "ferromagnetic", "kind_of_order_is_decided_in_this_method": true, "net_moment_μB_per_formula_unit": 0.97, "magnetisation_T": 0.053, "site_moments_μB": {"Ca1": 0.08, "Si1": 0.09, "Si2": 0.09}, "spin_polarisation_at_fermi_level_percent": -52, "list_of_orders": [{"order": "parallel spins", "energy_meV_per_magnetic_atom": 0}, {"order": "no moments", "energy_meV_per_magnetic_atom": 10.5}]}, "structure": {"cell": {"a": 7.638, "c": 14.628}, "sites": [["Ca", "4c", 0, 0, 0], ["Ca", "16l", 0.1664, 0.6664, 0.1501], ["Si", "4a", 0, 0, 0.25], ["Si", "8h", 0.3893, 0.8893, 0], ["F", "4b", 0, 0.5, 0.25]], "relaxed_in": "r²SCAN", "starting_structure": "a calculated one from the Alexandria database"}, "ground_state": {"method": "r²SCAN", "program": "dft", "energy_above_hull_meV_per_atom": 6}, "notes_on_the_results": {"notes": ["By their coarse meshes of k-points, the list's energies can be several meV off.", "The polarisation is averaged over about 0.1 eV, and is negative since it favours the minority spin.", "DFT often gives a metal weak moments that the real one lacks, so this one's may not be real.", "This is the lowest state found from seven collinear starts. The list's distances and energies, per magnetic atom, are from rougher runs with fewer k-points, on the structure relaxed from parallel spins. With the two compared states relaxed and with the full k-points, the best other state lies 11.3 meV per magnetic atom higher. The atoms that count as magnetic here are 1/5 of the Ca and all of the Si.", "The majority spin has a gap of 1.12 eV, with the Fermi level within 0.05 eV of its lower edge."]}}